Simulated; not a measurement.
{"formula": "CuNiS4", "space_group": "C2/c", "property": "magnetic ordering temperature, exchange couplings and magnons", "method": {"name": "r²SCAN linear response, with a classical Monte Carlo", "program": "The DFT code and UppASD 6.0.2"}, "notes": ["These values belong to the calculated collinear order, which may well not be the real one, and another order would have others.", "The spins are turned slightly, with all the electrons free to relax, and the energy is mapped on E = −Σ J e·e over pairs of unit vectors, so a positive J favours parallel spins.", "The Curie–Weiss temperature is much rougher than an ordering temperature, and can have the wrong sign where couplings compete.", "A coupling's neighbours are the number of such pairs that an atom of its first site has, on average.", "An element's sites are numbered as they come in the structure."], "caution": "Some of these results are doubtful; see the notes after them.", "values": {"curie_temperature_K": 83, "mean_field_temperature_K": 110, "curie_weiss_temperature_K": 110, "model_keeps_the_order": true, "magnon_bandwidth_meV": 93, "mean_spins_with_what_they_induce_μB": {"Ni": 0.81}, "chief_couplings": [{"pair": "Ni–Ni", "distance_Å": 4.51, "neighbours": 4, "J_meV": 1.41}, {"pair": "Ni–Ni", "distance_Å": 5.4, "neighbours": 2, "J_meV": 3.71}, {"pair": "Ni–Ni", "distance_Å": 5.49, "neighbours": 2, "J_meV": 3.33}, {"pair": "Ni–Ni", "distance_Å": 7.07, "neighbours": 2, "J_meV": 0.7}, {"pair": "Ni–Ni", "distance_Å": 7.07, "neighbours": 2, "J_meV": 0.34}, {"pair": "Ni–Ni", "distance_Å": 7.14, "neighbours": 2, "J_meV": 0.78}, {"pair": "Ni–Ni", "distance_Å": 7.14, "neighbours": 2, "J_meV": 0.26}, {"pair": "Ni–Ni", "distance_Å": 7.63, "neighbours": 2, "J_meV": 1.47}, {"pair": "Ni–Ni", "distance_Å": 7.77, "neighbours": 2, "J_meV": 2.06}]}, "structure": {"cell": {"a": 12.149, "b": 7.216, "c": 5.404, "beta": 115.4}, "sites": [["Cu", "4e", 0, 0.267, 0.25], ["Ni", "4c", 0.25, 0.25, 0], ["S", "8f", 0.0684, 0.1799, 0.9465], ["S", "8f", 0.1956, 0.328, 0.5679]], "relaxed_in": "r²SCAN+rVV10", "starting_structure": "a calculated one from the Alexandria database"}, "ground_state": {"method": "r²SCAN+rVV10", "program": "dft", "energy_above_hull_meV_per_atom": 151, "magnetic_order": "ferromagnetic", "kind_of_order_is_decided_in_this_method": false}, "notes_on_the_results": {"notes": ["In this calculation it is a metal. The moments on Cu (0.18 μB) and S2 (0.11 μB) count as induced, and not as spins. Induced moments are by Hirshfeld's partitioning.", "All of one atom's couplings add up to: Ni +28.4 meV. The model fades them out between 12 and 24 Å, and each sum is of the faded ones, though the chief couplings are given whole.", "In the model this order is stable against every small turn, so no spiral, canting or other order lies lower.", "Moments this small change their size as they turn, which the model leaves out, so the temperatures may be wrong by a factor of two or more.", "The magnons are from linear spin-wave theory without anisotropy, and the stiffness D of ħω = Dq² is 233 meV Å², the geometric mean of three principal values that run from 55 to 500. That is an exchange stiffness A of 0.71 pJ/m. But the long waves depend too much on distant couplings for that to be given as a value. The higher magnons would be broadened by the electrons' spin flips. The model holds these small moments at a fixed size, so its magnons may be far off.", "The response is on a k-mesh of 432 points, with a smearing of 0.1 eV.", "A metal's distant couplings converge slowly. In our test on 142 metals of up to 16 atoms, by the force theorem, a k-mesh 1.5 times as fine, with the couplings faded out by 36 Å, changed the mean-field temperature by a median 1%. It changed those stiffnesses and magnon speeds that we would give as values by a median 3%, and one in ten by over 14%, and it reversed the order's stability against small turns in 9 of the metals.", "The remaining notes are on the crystal's structure and ground state.", "The crystal's relaxation moved far from the starting structure.", "The magnetic order is undecided, since the lowest states are too close to rank with confidence. DFT often gives a metal weak moments that the real one lacks, so this one's may not be real."]}, "run_times": {"this_property": ["r²SCAN single point (12 atoms, 72 k-points, spin-polarised, light settings): 15 s on 4 vCPUs (Intel Xeon).", "r²SCAN single point with exchange couplings (12 atoms, 432 k-points, spin-polarised): 13 min on 16 vCPUs (Intel Xeon).", "UppASD, classical Heisenberg Monte Carlo temperature scan with the model's ground state and spin waves (2 spins and 530 couplings per cell, supercells of some thousands of spins): 3.8 min on 2 vCPUs (AMD EPYC).", "Together these used 3.6 vCPU-hours."]}}